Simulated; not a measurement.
{"formula": "CaIrTeO6", "space_group": "P-31c", "property": "orbital make-up of the electronic states", "method": {"name": "r²SCAN, with Löwdin's projections of the states", "program": "our DFT code", "known_error": "In our tests on 61 crystals, our DFT code and VASP agreed within 0.05 eV on a centre and 1 point on a share nine times in ten, but another choice of orbitals often changes a share by 10 to 60% of itself, and typically moves a centre by 0.1 eV, or by 0.3 for an early metal's d and 0.7 for a metal's p."}, "notes": ["Our DFT code projects the states on free atoms' orbitals, made orthogonal by Löwdin's method, and our own script averages over energy, so counts and shares are approximate.", "A shell's centre is the mean energy of the middle 80% of its filled states, over all its element's atoms, and its marks are the means around their 10% and 90% points. Its count includes its share of the bonds, so a formally empty shell has one too.", "What a shell has below the lowest energy that is counted, as in the 2s bands of N, O and F, is left out, so its count can be short.", "Energies are from the valence-band top, and states are counted down to −12 eV, or −17 for Te 5s. A shell may have gaps between its marks, so its centre is a mean and needn't be a level. Weight in a distant band can pull a mark far out, and the centre too.", "The shares of the highest filled and the lowest empty state are means over any states that are degenerate with them. Those within 0.3 eV can differ, since a flatter band nearby can outweigh that state.", "The rest of the states lies in shells that aren't named, such as most elements' outer s, or in no orbital, as between the atoms. Most metals' empty p shells aren't projected on, so their neighbours' counts and shares take in part of that weight.", "The empty d shell of Ca is projected on for the shares, and not for the counts.", "The d shell of Ca is wide enough to take in part of the neighbours' states, so its weight in the filled states can be too high.", "These states are calculated without spin–orbit coupling, which would split Ir 5d and Te 5p.", "The remaining notes are on the crystal's structure and ground state.", "The magnetic orders were compared without spin–orbit coupling, which is strong on Ir, and can change which is lowest.", "r²SCAN can choose the wrong magnetic order, or give one to a crystal that really has none."], "caution": "The crystal's structure or ground state is in some doubt; see the notes after the results.", "values": {"filled_shells": {"Ir 5d": {"electrons_per_atom": 6.6, "centre_eV": -3.37, "lower_mark_eV": -7.2, "upper_mark_eV": -0.3}, "Te 5s": {"electrons_per_atom": 0.8, "centre_eV": -10.51, "lower_mark_eV": -11.1, "upper_mark_eV": -4.1}, "Te 5p": {"electrons_per_atom": 1.3, "centre_eV": -6.85, "lower_mark_eV": -7.7, "upper_mark_eV": -3.7}, "O 2p": {"electrons_per_atom": 5.0, "centre_eV": -4.16, "lower_mark_eV": -7.1, "upper_mark_eV": -1.9}}, "shares_within_0.3_eV_of_the_valence_band_top_percent": {"Ir 5d": 57, "O 2p": 39, "Te 5p": 1, "Ca 3d": 1, "the rest": 2}, "shares_within_0.3_eV_of_the_conduction_band_bottom_percent": {"Ir 5d": 61, "O 2p": 34, "Te 5p": 1, "Ca 3d": 1, "Te 5s": 1, "the rest": 2}, "shares_of_the_highest_filled_state_percent": {"Ir 5d": 56, "O 2p": 41, "Te 5p": 1, "the rest": 1}, "shares_of_the_lowest_empty_state_percent": {"Ir 5d": 64, "O 2p": 30, "Te 5p": 3, "Ca 3d": 1, "the rest": 2}}, "structure": {"cell": {"a": 5.228, "c": 9.957}, "sites": [["Ca", "2b", 0, 0, 0], ["Ir", "2c", "1/3", "2/3", 0.25], ["Te", "2d", "2/3", "1/3", 0.25], ["O", "12i", 0.0069, 0.3674, 0.6434]], "relaxed_in": "r²SCAN", "starting_structure": "a calculated one from the Alexandria database"}, "ground_state": {"method": "r²SCAN", "program": "our DFT code", "energy_above_hull_meV_per_atom": 33, "magnetic_order": "antiferromagnetic", "kind_of_order_is_decided_in_this_method": false}, "notes_on_the_results": {"notes": ["The remaining notes are on the crystal's structure and ground state.", "The magnetic order is undecided, since the lowest states are too close to rank with confidence.", "The gap depends on the order: in r²SCAN and on the same k-points, another state, with a net moment of 1.0 μB per formula unit, has a gap that is 0.12 eV narrower.", "A distortion to a lower symmetry strains the crystal by up to 1.3% and shifts atoms by up to 0.05 Å, which is averaged out in the structure that is given.", "Without a U, the gap in r²SCAN of a compound with moments on an open d shell can be several times too narrow."]}, "run_times": {"this_property": ["Our DFT code, r²SCAN single point with density of states, 2 runs (18 atoms, 147 k-points, 864-point k-mesh for the density of states, spin-polarised): 2.0 to 2.4 min each on 16 vCPUs (AMD EPYC).", "Of these, the runs added for the analysis of the shells (methods run: r²SCAN) used 33 vCPU-minutes.", "Of these, the runs added for the analysis of the band edges (methods run: r²SCAN) used 38 vCPU-minutes.", "A calculation may also rest on runs that weren't added for it."]}}